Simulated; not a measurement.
{"formula": "CaH4P2O8", "space_group": "P-1", "property": "refractive index and optical absorption", "method": {"name": "r²SCAN by independent particles, moved to HSE06's gap, without excitons, local fields, phonons or spin–orbit coupling", "program": "dft", "known_error": "In our tests on 54 crystals with direct gaps over 1.2 eV, it missed the refractive index measured below the gap by 3% on average, while Abbe numbers were about a quarter too high, and absorption near the edge was often only half the measured."}, "notes": ["The onsets share the error of HSE06's gap. In our tests on 19 crystals other than halides to which it gave over 6 eV, HSE06 missed the measured gap, mostly an edge of absorption, by 0.65 eV on average, and was usually too narrow.", "The remaining notes are on the crystal's structure and ground state.", "The gap in r²SCAN is typically 20 to 30% too narrow, by our tests."], "caution": "The crystal's structure or ground state is in some doubt; see the notes after the results.", "structure": {"cell": {"a": 5.551, "b": 7.545, "c": 8.225, "alpha": 110.09, "beta": 109.1, "gamma": 93.41}, "sites": [["Ca", "2i", 0.1872, 0.8133, 0.4177], ["H", "1a", 0, 0, 0], ["H", "1h", 0.5, 0.5, 0.5], ["H", "2i", 0.1434, 0.6242, 0.7705], ["H", "2i", 0.2384, 0.4834, 0.0087], ["H", "2i", 0.4124, 0.1766, 0.0629], ["P", "2i", 0.1725, 0.2345, 0.3116], ["P", "2i", 0.4833, 0.2429, 0.8418], ["O", "2i", 0.0346, 0.4159, 0.3218], ["O", "2i", 0.0416, 0.1023, 0.3725], ["O", "2i", 0.1623, 0.1376, 0.1111], ["O", "2i", 0.2338, 0.3194, 0.8141], ["O", "2i", 0.2784, 0.6032, 0.1227], ["O", "2i", 0.4353, 0.7887, 0.968], ["O", "2i", 0.4561, 0.3286, 0.4423], ["O", "2i", 0.4886, 0.073, 0.6814]], "relaxed_in": "r²SCAN", "starting_structure": "a calculated one from the Materials Project"}, "values": {"refractive_index_at_long_wavelengths": 1.58, "electronic_permittivity": 2.49, "refractive_index_at_589_nm": 1.59, "refractive_index_at_589_nm_by_polarisation": {"at 37° from b": 1.56, "at 19° from a": 1.6, "at 53° from b": 1.61}, "birefringence_at_long_wavelengths": 0.056, "birefringence_at_589_nm": 0.057, "abbe_number": 86, "onset_of_direct_absorption_at_1_per_μm_eV": 8.36, "onset_above_band_gap_eV": 0.64, "onset_of_direct_absorption_at_10_per_μm_eV": 9.27, "direct_absorption_at_589_nm_per_μm": 0, "efficiency_of_an_ideal_solar_cell_0.5_μm_thick_by_direct_absorption_percent": 0.0}, "measured": ["Measured: refractive index 1.548 (triclinic, single crystal, at 610 nm, least principal value).", "Measured: refractive index 1.572 (triclinic, single crystal, at 610 nm, middle principal value).", "Measured: refractive index 1.602 (triclinic, single crystal, at 610 nm, greatest principal value)."], "ground_state": {"method": "r²SCAN", "program": "dft", "energy_above_hull_meV_per_atom": 0, "magnetic_order": "none"}, "notes_on_the_results": {"notes": ["Every transition is moved up by 1.20 eV, which makes the least direct gap 7.84 eV, as in HSE06. The band gap in HSE06 is 7.72 eV, and without phonons nothing is absorbed between the two.", "The transition across r²SCAN's least direct gap, at Γ, is weak: its Kane energy 2|p|²/m is 0.09 eV, as a mean over polarisations. The first transition at that point whose mean Kane energy is 1 eV or more lies 1.04 eV higher.", "Direct absorption that is under 1 per μm, but can still matter in a thick piece, begins at the least direct gap of 7.84 eV.", "Some polarisation reaches 1 per μm at 8.09 eV, and at 8.67 eV all of them do, a spread of 0.58 eV. The first polarisation lies at 40° from a and the last at 17° from c, 86° apart.", "Up to 15 eV, the mean ε₂, smoothed, has a peak of 3.3 at 11.9 eV.", "The remaining notes are on the crystal's structure and ground state.", "Learned potentials relaxed some other structures of this formula and put them higher, and DFT didn't calculate them, so one may still be lower."]}, "run_times": {"this_property": ["HSE06 single point with band energies (30 atoms, 16 k-points, bands at 4 k-points): 23 s on 16 vCPUs (AMD EPYC).", "r²SCAN single point with independent-particle optics, 2 runs (30 atoms, 60 k-points): 16 s (1 k-point for the optics, 67 empty bands) and 4.6 min (92 empty bands) on 16 vCPUs (AMD EPYC).", "Together these used 84 vCPU-minutes."]}}